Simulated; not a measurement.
{"formula": "Fe3(SO4)4·14H2O", "space_group": "P-1", "property": "magnetocrystalline anisotropy and orbital moments", "method": {"name": "r²SCAN with spin–orbit coupling, by second variation with a local stand-in for r²SCAN's exchange–correlation kernel in the spins' response", "program": "dft", "known_error": "On insulators with first-row d³ or high-spin d⁵ ions in our tests, it missed the measured anisotropy by up to 0.35 meV per magnetic atom."}, "notes": ["These values belong to the calculated collinear order, which may well not be the real one, and another order would have others.", "Orbital moments are means over a site's atoms, within atomic spheres, in second variation, and positive where parallel to the atom's spin.", "The anisotropy field is 2K/M, the magnetic hardness is √(K/μ₀M²), and the bound on the energy product is for a coercivity as large as that field.", "The finest k-mesh has 576 points, with 309 empty bands and a smearing of 0.1 eV.", "The anisotropy is for 0 K, and includes the dipolar energy. We haven't tested the orbital moments against measurements.", "An element's sites are numbered as they come in the structure.", "The remaining notes are on the crystal's structure and ground state.", "In our tests on oxides, the gap in r²SCAN with a U missed measured ones by 0.5 eV on average, and was about as often too wide as too narrow.", "r²SCAN+U+rVV10 can choose the wrong magnetic order, or give one to a crystal that really has none."], "caution": "Some of these results are doubtful; see the notes after them.", "structure": {"cell": {"a": 6.376, "b": 6.274, "c": 14.911, "alpha": 86.6, "beta": 91.9, "gamma": 79.69}, "sites": [["Fe", "1a", 0, 0, 0], ["Fe", "2i", 0.3974, 0.3501, 0.3175], ["H", "2i", 0.0033, 0.7489, 0.1643], ["H", "2i", 0.022, 0.3836, 0.2363], ["H", "2i", 0.0881, 0.141, 0.2773], ["H", "2i", 0.1656, 0.2567, 0.1165], ["H", "2i", 0.1959, 0.3422, 0.0158], ["H", "2i", 0.2306, 0.8123, 0.1473], ["H", "2i", 0.1902, 0.3124, 0.4763], ["H", "2i", 0.2479, 0.4996, 0.6213], ["H", "2i", 0.2848, 0.0822, 0.4435], ["H", "2i", 0.2966, 0.9904, 0.6766], ["H", "2i", 0.3047, 0.6825, 0.5521], ["H", "2i", 0.3454, 0.7301, 0.9463], ["H", "2i", 0.3927, 0.9644, 0.9185], ["H", "2i", 0.4773, 0.0468, 0.7413], ["S", "2i", 0.0921, 0.7732, 0.3853], ["S", "2i", 0.3719, 0.3986, 0.8368], ["O", "2i", 0.0251, 0.0305, 0.6658], ["O", "2i", 0.0551, 0.3606, 0.5782], ["O", "2i", 0.0857, 0.8209, 0.1222], ["O", "2i", 0.1123, 0.2619, 0.0546], ["O", "2i", 0.1464, 0.2619, 0.2465], ["O", "2i", 0.1742, 0.4107, 0.7806], ["O", "2i", 0.2277, 0.8345, 0.4581], ["O", "2i", 0.2337, 0.6466, 0.3208], ["O", "2i", 0.2934, 0.2385, 0.4358], ["O", "2i", 0.3123, 0.8838, 0.9578], ["O", "2i", 0.3323, 0.4504, 0.9294], ["O", "2i", 0.3462, 0.6011, 0.6109], ["O", "2i", 0.4529, 0.9652, 0.6881], ["O", "2i", 0.4958, 0.5634, 0.7987], ["O", "2i", 0.5006, 0.1772, 0.8332]], "relaxed_in": "r²SCAN+U+rVV10 (U = 2.5 eV on Fe)", "starting_structure": "a measured one from the Crystallography Open Database"}, "values": {"anisotropy_constant_MJ_per_m3": 0.13, "anisotropy_energy_meV_per_magnetic_atom": 0.16, "easy_axis": "[−0.79 1 0.47]", "hard_axis": "[0.47 1 −0.21]", "direction_is_clear_of_the_known_error": false, "anisotropy_field_T": 1.2, "magnetic_hardness_parameter": 1.45, "bound_on_the_energy_product_kJ_per_m3": 15, "spin_magnetisation_T": 0.28, "orbital_moments_μB": {"spins along [−0.79 1 0.47]": {"Fe1": 0.046, "Fe2": 0.035}, "spins along [1 −0.30 0.33]": {"Fe1": 0.042, "Fe2": 0.029}}}, "ground_state": {"method": "r²SCAN+U+rVV10", "program": "dft", "energy_above_hull_meV_per_atom": 2, "magnetic_order": "ferromagnetic", "kind_of_order_is_decided_in_this_method": false}, "notes_on_the_results": {"notes": ["Spin–orbit coupling is added to the collinear state by second variation. In r²SCAN the spin moments within atomic spheres are Fe1 3.73, Fe2 3.90, O5 0.03, O8 0.09, O9 0.04, O12 0.04, O13 0.03, O14 0.07 μB. This calculation leaves out the U, so its moments and gap differ from the ground state's.", "The easiest direction comes out as [−0.79 1 0.47]. Spins along [1 −0.30 0.33] cost 0.159 meV per magnetic atom more, and along [0.47 1 −0.21], the hardest, 0.501. The barrier between the first two is K = 0.131 MJ/m³, to within about 0.044 from the k-points and their smearing. In our tests on insulators semilocal functionals have missed by as much as this K, so which direction is easiest is in some doubt.", "In meV per magnetic atom, the energy along [1 −0.30 0.33] less that along [−0.79 1 0.47] is made of +0.158 from spin–orbit coupling in second variation and +0.001 from the dipolar fields of every atom's moment, an anion's too (without a sample's shape). Half the change in each element's spin–orbit energy is Fe +0.158, H +0.000, S +0.001, O −0.002. That splits what two elements cause together equally between them, and would add up to the first part if second order were exact.", "The remaining notes are on the crystal's structure and ground state.", "The magnetic order is undecided, since the lowest states are too close to rank with confidence."]}, "run_times": {"this_property": ["r²SCAN single point with force-theorem magnetic anisotropy, 3 runs (65 atoms, spin-polarised): from 4.8 min (32 k-points) to 43 min (72 k-points, 576-point k-mesh for the non-self-consistent bands) on 16 vCPUs (Intel Xeon), summing to 59 min.", "pymatgen, Ewald sums of magnetic dipoles: 1 s on 4 vCPUs (Intel Xeon).", "Together these used 16 vCPU-hours."]}}